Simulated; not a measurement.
{"formula": "K2CeCdS4", "space_group": "P2/m", "property": "band gap", "method": {"name": "HSE06, without phonons or spin–orbit coupling, but for the values that name the coupling", "program": "dft", "known_error": "In our three tests on gaps that end in an empty f level, HSE06 without spin–orbit coupling lay 0 to 1.1 eV above the measured optical gap."}, "notes": ["The change that spin–orbit coupling makes to the gap is from HSE06 made self-consistent with it.", "Coordinates of k are in the reciprocal axes of the conventional cell.", "The remaining notes are on the crystal's structure and ground state.", "r²SCAN leaves the 4f electron of trivalent Ce at the Fermi level, which can make an insulator a metal. A partly filled 4f shell has several states in r²SCAN, and a calculation can end in one that is up to 0.1 eV per atom above the lowest."], "caution": "The crystal's structure or ground state is in some doubt; see the notes after the results.", "values": {"band_gap_eV": 1.87, "gap_type": "indirect", "valence_top_at": "zone-boundary point k = (0.5, 0, 0)", "conduction_bottom_at": "zone-boundary point k = (0.5, 0.5, 0)", "least_direct_gap_eV": 2.13, "least_direct_gap_at": "zone-boundary point k = (0.5, 0, 0)", "band_gap_with_spin_orbit_eV": 1.77, "least_direct_gap_with_spin_orbit_eV": 2.01}, "structure": {"cell": {"a": 6.848, "b": 4.078, "c": 7.679, "beta": 108.71}, "sites": [["K", "1a", 0, 0, 0], ["K", "1e", 0.5, 0.5, 0], ["Ce", "1f", 0, 0.5, 0.5], ["Cd", "1g", 0.5, 0, 0.5], ["S", "2m", 0.2274, 0, 0.7097], ["S", "2n", 0.264, 0.5, 0.3006]], "relaxed_in": "r²SCAN+rVV10", "starting_structure": "a calculated one from the Alexandria database"}, "ground_state": {"method": "r²SCAN+rVV10", "program": "dft", "energy_above_hull_meV_per_atom": 26, "band_gap_eV": 1.03, "magnetic_order": "none"}, "notes_on_the_results": {"notes": ["The remaining notes are on the crystal's structure and ground state.", "Its Ce comes out tetravalent, with no moment, which is doubtful in a compound without N, O, F or Cl: in our tests Ce was trivalent in all 30 such compounds that had a gap and a measured structure, though most of their formulas ask for that. So the real crystal, if it exists, may have moments on Ce, and then a narrower gap or none, whatever the method's usual error."]}, "run_times": {"this_property": ["HSE06 single point with band energies, 2 runs (8 atoms, bands at 6 k-points): 59 s (48 k-points) and 4.0 min (80 k-points) on 16 vCPUs (Intel Xeon).", "r²SCAN+SOC single point with band energies (8 atoms, 32 k-points, with a search for the band edges over many further k-points): 7 s on 16 vCPUs (Intel Xeon).", "HSE06+SOC single point (8 atoms, 48 k-points): 4.8 min on 16 vCPUs (Intel Xeon).", "r²SCAN single point, 2 runs (8 atoms): 14 s (50 k-points) and 19 s (200 k-points) on 4 vCPUs (Intel Xeon).", "r²SCAN single point with band energies, 2 runs (8 atoms, 50 k-points): 13 s (bands at 33 k-points) and 22 s (bands at 103 k-points) on 4 vCPUs (Intel Xeon).", "Together these used 2.7 vCPU-hours."]}}